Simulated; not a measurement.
{"formula": "Na2CeNpBr8", "space_group": "P-1", "property": "magnetic ground state among collinear orders", "method": {"name": "r²SCAN+U (U = 1 eV on Ce and 1 eV on Np)", "program": "dft", "known_error": "Our tests don't give its error for the magnetic order of a compound of Np or Pu, and it can choose the wrong order, or give one to a crystal that really has none."}, "notes": ["The moments are spins alone, and a site's is that within a sphere whose radius is about 0.4 of its atom's shortest bond.", "The values with spin–orbit coupling rest on a further run, with no atom moved and the spins started along c. All the others leave it out. A small change in Ce's spin doesn't show that the coupling matters little.", "The moments on neptunium are the spins alone, without the orbital moment, which opposes the spin and is usually as large or larger. The real moments on neptunium, and their order, may be quite different, or they may vanish.", "In our tests on UO₂, CeO₂ and CeF₃, the gap in r²SCAN+U was about 1 to 3 eV too narrow (against the measured gaps in Chen and Kaltsoyannis, J. Phys. Chem. C 126, 11426, 2022; Lukens et al., Chemical Science, 2023; and Itoh et al., Journal of Luminescence, 2009).", "With spin–orbit coupling a gap in r²SCAN+U is usually too narrow, so it needn't be nearer the real one than the gap without."], "caution": "Some of these results are doubtful; see the notes after them.", "values": {"magnetic_order": "ferromagnetic", "kind_of_order_is_decided_in_this_method": false, "net_moment_μB_per_formula_unit": 5.0, "magnetisation_T": 0.14, "site_moments_μB": {"Ce": 1.01, "Np": 3.76}, "with_spin_orbit": {"sizes_of_spin_moments_μB": {"Ce": 1.0, "Np": 3.63}, "net_spin_moment_μB_per_formula_unit": 4.87}, "without_it_on_the_same_k_points": {"sizes_of_spin_moments_μB": {"Ce": 1.01, "Np": 3.76}, "net_spin_moment_μB_per_formula_unit": 5.0}, "list_of_orders": [{"order": "spins opposed in half of the Np–Np pairs at 6.71 Å, all at 7.03 Å and none of the Ce–Np pairs at 4.45 Å", "energy_meV_per_magnetic_atom": -0.5}, {"order": "spins opposed in all of the Np–Np pairs at 6.71 Å, all at 7.03 Å and none of the Ce–Np pairs at 4.45 Å", "energy_meV_per_magnetic_atom": -0.5}, {"order": "spins opposed in all of the Np–Np pairs at 6.71 Å, none at 7.03 Å and none of the Ce–Np pairs at 4.45 Å", "energy_meV_per_magnetic_atom": -0.4}, {"order": "parallel spins", "energy_meV_per_magnetic_atom": 0}, {"order": "Ce opposed to Np (spins opposed in none of the Np–Np pairs at 6.71 Å, none at 7.03 Å and all of the Ce–Np pairs at 4.45 Å)", "energy_meV_per_magnetic_atom": 1.3}]}, "structure": {"cell": {"a": 6.709, "b": 7.027, "c": 8.892, "alpha": 90.44, "beta": 90.46, "gamma": 92.67}, "sites": [["Na", "2i", 0.4991, 0.4983, 0.7492], ["Ce", "1a", 0, 0, 0], ["Np", "1b", 0, 0, 0.5], ["Br", "2i", 0.2285, 0.8395, 0.7488], ["Br", "2i", 0.2327, 0.8447, 0.252], ["Br", "2i", 0.2641, 0.3317, 0.4963], ["Br", "2i", 0.2654, 0.3319, 0.9988]], "relaxed_in": "r²SCAN+U (U = 1 eV on Ce and 1 eV on Np)", "starting_structure": "a calculated one from the Alexandria database"}, "ground_state": {"method": "r²SCAN+U", "program": "dft", "energy_above_hull_meV_per_atom": 41}, "notes_on_the_results": {"notes": ["By their coarse meshes of k-points, the list's energies can be several meV off.", "The magnetic order is undecided, since the lowest states are too close to rank with confidence. One of them has opposed spins and no net moment, and the values are for another.", "This is the lowest state found from 13 collinear starts. The list's distances and energies, per Ce or Np atom, are from rougher runs with fewer k-points, on the structure relaxed from parallel spins. With the full k-points, and relaxed only where that promised a gain, the best other state lies within 0.1 meV per Ce or Np atom of it. In the rougher runs, an opposed order at +0.2 meV per Ce or Np atom has a gap in r²SCAN+U that is 0.10 eV wider than parallel spins'. The list leaves out further states, from +0.1 up.", "The electrons with a U may settle in several states, and this is the lowest that a search found in this cell. An order of f orbitals can distort a crystal far more here than it really does. The moment on Ce is the spin alone, without the orbital moment, which opposes the spin and is usually larger."]}}